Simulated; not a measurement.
{"formula": "RbFeMo2O8", "space_group": "P-3m1", "property": "the electronic and static permittivities, Born charges and optical vibrations at Γ", "method": {"name": "the dielectric response, starting from the crystal as relaxed in PBE+D3", "program": "our DFT code", "run_in": "PBE+D3", "as_run": ["Our DFT code calculated the response to a field and the vibrations at Γ by perturbation theory in PBE+D3, for the relaxed crystal, in its magnetic order and averaged over that order's domains."], "by_quantity": ["birefringence: PBE+D3, of the electrons alone, at long wavelengths; in size", "refractive index: PBE+D3, of the electrons alone, at long wavelengths"], "in_general": "Perturbation theory gives the electronic permittivity and, except in most magnets, the Born charges. Where it can't take the ground state's functional, another stands in. Harmonic vibrations give the ions' part. Against measurements, r²SCAN's electronic permittivity was typically 5% off (HSE06's 2%), at worst 31% high or 66% low, and the top frequency 3%. Across 120 crystals, r²SCAN's static permittivity was typically 4% off below 20, and 21% above. Our DFT code gives the electrons' response and force constants. A repeat uses VASP. Our own scripts take slopes where runs give only forces or Berry phases, impose symmetry and sum rules, find the modes, and apply Gonze and Lee's formulas.", "caveats": ["In our tests r²SCAN's ε∞ was 7% above measurement in GaAs, but 29% in Cu₂O, whose band edge has d states."]}, "notes": ["Our DFT code calculated the response to a field and the vibrations at Γ by perturbation theory in PBE+D3, for the relaxed crystal, in its magnetic order and averaged over that order's domains."], "caution": "Some of these results are doubtful; see the notes after them.", "structure": {"cell": {"a": 5.746, "c": 7.626}, "sites": [["Rb", "1a", 0, 0, 0], ["Fe", "1b", 0, 0, 0.5], ["Mo", "2d", "1/3", "2/3", 0.2738], ["O", "2d", "1/3", "2/3", 0.0465], ["O", "6i", 0.1621, 0.8379, 0.3453]], "relaxed_in": "PBE+D3", "starting_structure": "a calculated one from the Materials Project"}, "values": {"electronic_permittivity": 4.22, "static_permittivity": 12.2, "refractive_index": 2.054, "birefringence": 0.306, "lowest_optical_vibration_at_Γ_in_cm⁻¹": -29, "highest_vibration_at_Γ_without_the_longitudinal_shift_in_cm⁻¹": 933, "highest_vibration_at_Γ_with_the_longitudinal_shift_in_cm⁻¹": 934}, "notes_on_the_results": {"notes": ["Electronic permittivity ε∞, with the ions held: 4.63 in the plane of a and b and 3.40 along c, with a mean of 4.22. Well below the gap and above the vibrations, the mean gives a refractive index of 2.054, and the birefringence is 0.306, with the lower index for a field along c. In PBE+D3, whose gaps are usually too narrow, the least direct gap is only 1.18 eV, so the index and the figures that follow from it may be too large. In our tests r²SCAN's ε∞ was 7% above measurement in GaAs, but 29% in Cu₂O, whose band edge has d states.", "Born charges in e, as means over directions: Rb +1.31 (principal values +1.20, +1.20 and +1.51), Fe +5.61 (principal values +3.96, +6.44 and +6.44), Mo +4.40 (principal values +3.50, +4.84 and +4.84), O1 −1.30 (principal values −2.70, −0.61 and −0.61), O2 −2.18 (principal values −5.05, −0.78 and −0.72).", "Static permittivity, with the ions free and the cell held: 14.9 in the plane of a and b and 6.76 along c, with a mean of 12.2. Of the 8.00 that the ions add to the mean, 4.62 comes from the vibration at 202 cm⁻¹ (kinetic energy 77% Fe and 20% O) and 1.17 from that at 754 cm⁻¹ (78% O and 21% Mo). No mean frequency of the polar vibrations is given, since the lowest vibration came out imaginary.", "Optical vibrations at Γ, without the longitudinal shift, run from 29i to 933 cm⁻¹, and number 33. The lowest one's kinetic energy is 100% O, and the highest one's 99% O. With the field that a long polar wave brings, the highest frequency in any direction is 934 cm⁻¹, and that vibration's kinetic energy is 89% O and 11% Mo.", "The lowest frequency is too near zero to tell whether the crystal would distort, since for such a vibration a real one under 32 cm⁻¹ can't be told from an imaginary one.", "By site, the lowest vibration's kinetic energy is 100% O2."], "on_the_method": {"caveats": ["In PBE+D3, whose gaps are usually too narrow, the least direct gap is only 1.18 eV, so the index and the figures that follow from it may be too large.", "No mean frequency of the polar vibrations is given, since the lowest vibration came out imaginary.", "The lowest frequency is too near zero to tell whether the crystal would distort, since for such a vibration a real one under 32 cm⁻¹ can't be told from an imaginary one.", "D3's coefficients change steeply with this crystal's size, which may have given it a false cell, energy, modulus or magnetic order."]}}, "run_times": {"this_calculation": ["Our DFT code, PBE+D3 DFPT Γ-point phonons, permittivity and Born charges with their ground state (24 atoms, 48 k-points, 96-point k-mesh for the field's response in a reduced basis, spin-polarised): 29 min on 16 vCPUs (Intel Xeon)."]}}